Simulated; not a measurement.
{"formula": "RbPt2Te3", "space_group": "R-3m", "property": "effective masses", "method": {"name": "r²SCAN+rVV10 without spin–orbit coupling or phonons, as the bare bands' conductivity masses, averaged over each edge's carriers at 300 K", "program": "The DFT code and BoltzTraP2 26.3.1", "known_error": "In our tests against HSE06 with spin–orbit coupling, r²SCAN's mean masses were 8% off for the electrons of 12 semiconductors and 13% off for the holes of nine, which were mostly too light."}, "notes": ["A carrier's mass is the harmonic mean over directions.", "The distance to the next band is the least at one k-point, among the states within 0.1 eV of the edge.", "Spin–orbit coupling on its heavy atoms can change the masses markedly.", "Coordinates of k are in the reciprocal axes of the conventional cell.", "The remaining notes are on the crystal's structure and ground state.", "Without spin–orbit coupling, a narrow gap in r²SCAN+rVV10 of a compound of Sb, Te, Hg or Tl can be too wide as well as too narrow.", "With spin–orbit coupling a gap in r²SCAN+rVV10 is usually too narrow, so it needn't be nearer the real one than the gap without."], "structure": {"cell": {"a": 7.946, "c": 20.178}, "sites": [["Rb", "6c", 0, 0, 0.2084], ["Pt", "3a", 0, 0, 0], ["Pt", "9e", 0.5, 0, 0], ["Te", "18h", 0.1621, 0.8379, 0.6013]], "relaxed_in": "r²SCAN+rVV10", "starting_structure": "a calculated one, made by putting other elements into a structure from the Materials Project or the Crystallography Open Database and relaxing it with the learned potential PET-OMat"}, "values": {"electron_mass_mₑ": 0.29, "electron_masses_by_direction_mₑ": {"in the ab plane": 0.25, "along c": 0.4}, "electron_density_of_states_mass_mₑ": 0.6, "effective_density_of_conduction_states_at_300_K_per_cm3": 1.2e+19, "conduction_bottom_at": "zone-boundary point k = (0, 0.5, 1)", "distance_to_the_next_conduction_band_eV": 0.26, "hole_mass_mₑ": 0.65, "hole_masses_by_direction_mₑ": {"in the ab plane": 0.63, "along c": 0.7}, "hole_density_of_states_mass_mₑ": 2.7, "effective_density_of_valence_states_at_300_K_per_cm3": 1.1e+20, "valence_top_at": "zone-boundary point k = (0, 0.5, 1)", "distance_to_the_next_valence_band_eV": 0.31}, "ground_state": {"method": "r²SCAN+rVV10", "program": "dft", "energy_above_hull_meV_per_atom": 0, "magnetic_order": "none"}, "run_times": {"this_property": ["r²SCAN+rVV10 single point with band energies, 6 runs (12 atoms, 4×4×4 k-mesh): from 5 s (bands at 24 k-points) to 18 s (bands at 320 k-points) on 16 vCPUs (AMD EPYC), summing to 82 s.", "BoltzTraP2, band interpolation and Boltzmann transport (12 atoms, 4 bands, 606 irreducible k-points): 20 s on 4 vCPUs (AMD EPYC).", "Together these used 23 vCPU-minutes."]}}